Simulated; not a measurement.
{"material": "amorphous SiO₂/largely crystalline HfO₂ with an oxide layer of 50% Be and 50% Ti", "family": "dipole layers between amorphous silica and largely crystalline hafnia", "design": {"dopant": "Ti", "codopant": "Be", "share": 50}, "added_cations_1e14_per_cm2": {"Be": 3.63, "Ti": 3.63}, "method": "Learned potentials made this structure. NEP89 quenched the two films, and PET-MAD relaxed them, and then, with every mass set to 25 u, melted the middle of the stack at 5000 K, held it at 3200 K for 4.5 ps, cooled it to 1400 K in 9 ps and then to 100 K, and relaxed it. r²SCAN at 500 eV (PAW, Γ point, dipole correction) then relaxed it for up to 12 steps, towards 0.12 eV/Å. Atoms tagged 0 stayed where the potentials put them, and those tagged 2 moved as one body. The undoped stacks' and crystalline oxides' values were calculated beforehand in the DFT code, with the same PAW files. A threshold shift is the vacuum step of a blank, which is the same stack with a layer of HfO₂, less this stack's.", "check_against_measurements": "This method missed its check: for six elements, differences between mean shifts were 0.32 V off, where 0.25 was allowed and predicting no change gives 0.44. That supports a large change's direction, and not its size. The other quantities are unchecked. No measured shift was compared for Be. Measured with Ti alone, in other stacks: about +0.25 V for 1 nm of its oxide (Maeng et al., Applied Physics Letters 96, 082905, 2010).", "limits": "There is no silicon channel, gate metal or fixed charge, and the layer was put at the interface by hand. The potentials have no explicit long-range electrostatics. PET-MAD's energies favour large dipoles more than r²SCAN's do, so it probably exaggerates differences between layers. The slab's free faces can set its gap. The melt's height is fixed by an assumed volume for each oxide, which the added thickness mostly repeats.", "note": "This is one small glass. Its step scatters from glass to glass by 0.6 to 1.2 V, depending on the layer, so only the mean of many is a prediction. A state's shares are as the DFT code divides it among the atoms, and another division would give other shares.", "zero_of_the_shifts": "The blank only adds HfO₂ to HfO₂, which should shift nothing, yet its vacuum step lies 0.26 ± 0.05 V from that of the stack with no layer, for an unknown cause. So the zero of these shifts is unsure by about that much, and those from the blank were mostly more negative than the measured ones.", "threshold_shift_of_all_cells_V": {"mean": 0.081, "standard_error": 0.068, "cells": 128, "mean_from_the_stack_with_no_layer": 0.345}, "r2SCAN": {"vacuum_step_hafnia_less_silica_eV": -2.703, "slab_gap_eV": 2.792, "highest_filled_state_shares": {"Si": 0.03, "O": 0.96, "Hf": 0.0, "Be": 0.01, "Ti": 0.0}, "lowest_empty_state_shares": {"Si": 0.0, "O": 0.21, "Hf": 0.06, "Be": 0.0, "Ti": 0.73}, "threshold_shift_V": 1.103, "largest_force_left_eV_per_angstrom": 0.096, "dopants": {"Be": {"effective_coordination_number": 3.3, "oxygen_bond_angstrom": 1.594, "share_of_its_oxygens_on_Si": 0.46, "share_of_its_oxygens_on_Hf": 0.54}, "Ti": {"effective_coordination_number": 4.49, "oxygen_bond_angstrom": 1.888, "share_of_its_oxygens_on_Si": 0.28, "share_of_its_oxygens_on_Hf": 0.78}}, "Si_O_Si_bridges": 42, "oxygens_on_one_Si": 13, "O_O_bonds": 0}, "structure_from_the_learned_potentials": {"cell_angstrom": [10.5, 10.5, 28.0], "elements": "Si Si Si Si O Si O O O O O O O O Si O Si O O O O Si Si O Si O Si Si O Si O Si O O Si O O Si Si O Si O O O Si O Si O O O O O O O O Si O O O Si O O O O O O Si O O O Si O O O O Hf Hf Hf O O Hf O Hf O Hf O O Hf O O Hf Hf O O Hf Hf O O Hf Hf O O O O Hf O O Hf O Hf O O Hf O O O O O O O Hf O O O O Hf Hf O O O O O Hf Hf O O O O O O O O Hf Hf O O O O Be O Be O Ti O Ti O Ti Be O O O Be Ti O", "tags": "10110101010010101001100110010000001010010001110011011111001011010101111012222222211112211112212111111122111221212121221211121121221112221212222211111111111111111111", "positions_angstrom": [[5.839, 1.16, 10.592], [0.029, 0.477, 6.113], [3.549, 10.057, 11.508], [1.415, 0.918, 9.769], [0.359, 4.674, 5.474], [10.051, 3.378, 10.539], [9.82, 3.483, 7.496], [6.355, 8.254, 17.881], [0.684, 6.24, 7.684], [7.34, 1.128, 11.195], [0.181, 1.954, 5.462], [3.672, 9.9, 7.766], [0.066, 7.194, 10.12], [10.15, 7.222, 5.485], [4.627, 3.888, 9.456], [7.643, 7.976, 5.563], [10.374, 5.974, 9.07], [6.54, 6.491, 7.361], [8.519, 3.264, 5.193], [5.678, 0.149, 9.304], [9.868, 0.416, 12.092], [5.299, 6.483, 8.373], [2.772, 0.63, 7.164], [3.113, 3.983, 14.906], [8.482, 10.467, 11.395], [7.267, 3.893, 7.416], [9.726, 9.904, 8.634], [1.795, 4.492, 15.697], [4.418, 3.445, 7.865], [9.18, 8.419, 5.99], [9.658, 9.838, 5.314], [4.358, 3.107, 6.294], [4.987, 6.878, 5.282], [2.139, 1.494, 8.392], [9.04, 4.963, 12.864], [1.559, 10.446, 6.322], [7.506, 9.06, 15.688], [0.732, 6.16, 6.054], [6.57, 6.749, 5.773], [5.391, 8.028, 8.83], [3.713, 6.039, 5.945], [9.44, 8.628, 7.609], [3.912, 6.239, 7.549], [5.47, 2.668, 10.146], [4.645, 9.434, 8.973], [4.351, 6.007, 12.466], [8.556, 4.02, 8.37], [9.779, 0.637, 7.558], [2.076, 0.886, 13.558], [9.936, 6.236, 12.492], [2.232, 6.563, 5.552], [0.438, 2.081, 10.286], [5.517, 5.293, 9.432], [0.629, 8.519, 12.422], [8.615, 3.212, 9.755], [0.595, 7.087, 11.684], [7.074, 5.351, 5.122], [8.817, 5.601, 8.693], [9.64, 3.669, 12.088], [9.993, 3.36, 5.885], [0.357, 4.649, 9.916], [2.329, 0.532, 11.048], [3.708, 4.437, 5.597], [0.683, 10.024, 9.34], [3.584, 1.677, 6.205], [0.912, 5.823, 15.495], [7.146, 3.866, 5.791], [3.396, 4.303, 10.393], [3.705, 9.102, 10.227], [8.671, 9.89, 9.867], [3.764, 7.415, 13.224], [5.812, 2.971, 5.561], [9.466, 0.483, 14.747], [0.637, 6.641, 22.825], [7.64, 6.64, 22.818], [4.14, 0.022, 21.347], [5.889, 2.686, 22.448], [7.639, 0.024, 21.349], [5.889, 4.157, 21.055], [9.392, 6.685, 20.862], [9.388, 2.686, 22.454], [2.296, 7.761, 16.944], [9.401, 6.413, 18.691], [0.564, 8.632, 15.299], [0.482, 10.101, 13.575], [5.891, 6.684, 20.862], [9.39, 4.157, 21.063], [5.776, 1.585, 18.687], [6.314, 0.668, 14.499], [3.955, 2.718, 18.33], [0.352, 8.996, 17.304], [7.64, 5.272, 21.344], [7.635, 3.834, 22.875], [0.862, 5.068, 19.228], [0.64, 5.274, 21.35], [7.557, 4.36, 16.099], [6.284, 3.38, 17.46], [7.404, 0.199, 19.227], [2.13, 3.29, 18.988], [2.375, 6.548, 18.614], [9.438, 0.025, 17.416], [5.307, 7.552, 13.919], [2.386, 1.437, 20.865], [2.388, 9.41, 21.064], [3.511, 9.451, 17.796], [1.697, 9.999, 18.336], [9.106, 4.734, 14.487], [0.637, 0.024, 21.35], [5.891, 1.434, 20.864], [5.91, 7.836, 15.838], [2.386, 6.688, 20.866], [2.499, 4.639, 17.235], [4.139, 5.272, 21.346], [4.016, 5.327, 19.273], [4.141, 6.639, 22.82], [4.58, 9.483, 16.059], [9.388, 9.408, 21.058], [4.14, 3.832, 22.873], [7.093, 6.307, 15.044], [5.89, 9.406, 21.058], [5.664, 6.589, 18.781], [0.706, 2.365, 18.186], [7.526, 5.715, 19.167], [0.639, 1.391, 22.825], [8.598, 2.76, 16.277], [10.188, 1.684, 16.529], [2.389, 2.686, 22.45], [3.446, 8.938, 12.688], [7.638, 9.082, 22.875], [0.636, 9.084, 22.876], [1.462, 0.667, 16.007], [4.185, 1.769, 15.803], [4.517, 3.79, 16.519], [2.388, 7.936, 22.452], [4.14, 9.081, 22.874], [0.64, 3.834, 22.878], [9.144, 5.519, 16.886], [7.64, 1.391, 22.824], [0.614, 7.525, 18.778], [4.138, 1.39, 22.819], [2.389, 4.158, 21.061], [9.389, 1.437, 20.868], [5.89, 7.934, 22.448], [9.388, 7.935, 22.448], [0.927, 3.125, 15.507], [5.854, 4.165, 14.863], [7.85, 9.508, 12.596], [4.82, 0.548, 11.721], [5.335, 0.519, 15.733], [4.388, 0.187, 19.133], [1.706, 7.467, 15.388], [2.813, 7.112, 14.438], [7.761, 10.272, 14.277], [2.051, 6.404, 11.74], [6.044, 5.659, 13.638], [8.927, 8.18, 17.94], [2.447, 1.79, 15.017], [3.202, 5.433, 11.401], [6.315, 0.548, 17.086], [3.95, 7.858, 18.921], [7.428, 5.207, 12.576], [9.9, 5.537, 15.524], [7.681, 9.738, 17.703], [5.249, 5.967, 16.881]]}, "structure_after_r2SCAN": {"cell_angstrom": [10.5, 10.5, 28.0], "elements": "Si Si Si Si O Si O O O O O O O O Si O Si O O O O Si Si O Si O Si Si O Si O Si O O Si O O Si Si O Si O O O Si O Si O O O O O O O O Si O O O Si O O O O O O Si O O O Si O O O O Hf Hf Hf O O Hf O Hf O Hf O O Hf O O Hf Hf O O Hf Hf O O Hf Hf O O O O Hf O O Hf O Hf O O Hf O O O O O O O Hf O O O O Hf Hf O O O O O Hf Hf O O O O O O O O Hf Hf O O O O Be O Be O Ti O Ti O Ti Be O O O Be Ti O", "tags": "10110101010010101001100110010000001010010001110011011111001011010101111012222222211112211112212111111122111221212121221211121121221112221212222211111111111111111111", "positions_angstrom": [[5.72, 1.185, 10.596], [0.029, 0.477, 6.113], [3.476, 10.043, 11.48], [1.387, 0.956, 9.748], [0.359, 4.674, 5.474], [10.014, 3.398, 10.549], [9.82, 3.483, 7.496], [5.905, 8.324, 17.696], [0.684, 6.24, 7.684], [7.241, 1.2, 11.143], [0.181, 1.954, 5.462], [3.672, 9.9, 7.766], [0.051, 7.228, 10.087], [10.15, 7.222, 5.485], [4.541, 3.921, 9.432], [7.643, 7.976, 5.563], [10.366, 5.981, 9.058], [6.54, 6.491, 7.361], [8.519, 3.264, 5.193], [5.607, 0.176, 9.31], [9.707, 0.493, 12.029], [5.299, 6.483, 8.373], [2.772, 0.63, 7.164], [2.732, 4.054, 14.736], [8.348, 10.509, 11.314], [7.267, 3.893, 7.416], [9.726, 9.904, 8.634], [1.409, 4.561, 15.526], [4.418, 3.445, 7.865], [9.18, 8.419, 5.99], [9.658, 9.838, 5.314], [4.358, 3.107, 6.294], [4.987, 6.878, 5.282], [2.139, 1.494, 8.392], [8.862, 5.029, 12.755], [1.559, 10.446, 6.322], [7.08, 9.113, 15.521], [0.732, 6.16, 6.054], [6.57, 6.749, 5.773], [5.394, 8.03, 8.832], [3.713, 6.039, 5.945], [9.44, 8.628, 7.609], [3.912, 6.239, 7.549], [5.28, 2.692, 10.219], [4.624, 9.422, 8.976], [4.144, 5.915, 12.378], [8.556, 4.02, 8.37], [9.779, 0.637, 7.558], [1.795, 1.092, 13.31], [9.872, 6.256, 12.449], [2.232, 6.563, 5.552], [0.434, 2.124, 10.305], [5.481, 5.293, 9.444], [0.431, 8.627, 12.382], [8.6, 3.207, 9.747], [0.465, 7.204, 11.668], [7.074, 5.351, 5.122], [8.817, 5.601, 8.693], [9.53, 3.712, 12.076], [9.993, 3.36, 5.885], [0.329, 4.689, 9.967], [2.359, 0.586, 10.963], [3.708, 4.437, 5.597], [0.655, 10.046, 9.375], [3.584, 1.677, 6.205], [0.535, 5.899, 15.34], [7.146, 3.866, 5.791], [3.236, 4.393, 10.248], [3.69, 9.057, 10.232], [8.609, 9.919, 9.811], [3.352, 7.345, 13.016], [5.812, 2.971, 5.561], [9.085, 0.539, 14.598], [0.153, 6.725, 22.629], [7.156, 6.725, 22.622], [3.656, 0.106, 21.151], [5.405, 2.77, 22.252], [7.155, 0.108, 21.153], [5.405, 4.241, 20.859], [8.908, 6.77, 20.666], [8.904, 2.77, 22.258], [1.883, 7.815, 16.785], [8.951, 6.487, 18.519], [0.193, 8.643, 15.136], [0.247, 10.218, 13.551], [5.406, 6.769, 20.666], [8.906, 4.241, 20.868], [5.339, 1.64, 18.486], [5.952, 0.724, 14.316], [3.545, 2.805, 18.124], [-0.087, 9.03, 17.109], [7.156, 5.356, 21.148], [7.151, 3.918, 22.679], [0.396, 5.142, 19.039], [0.156, 5.358, 21.154], [7.205, 4.387, 15.944], [5.893, 3.451, 17.294], [6.95, 0.266, 19.041], [1.725, 3.363, 18.791], [1.924, 6.615, 18.432], [9.012, 0.074, 17.233], [4.985, 7.549, 13.705], [1.902, 1.521, 20.669], [1.904, 9.494, 20.868], [3.085, 9.512, 17.58], [1.263, 10.1, 18.053], [8.79, 4.789, 14.372], [0.153, 0.108, 21.154], [5.407, 1.518, 20.668], [5.475, 7.876, 15.614], [1.902, 6.772, 20.67], [2.084, 4.704, 17.062], [3.655, 5.357, 21.15], [3.55, 5.397, 19.091], [3.657, 6.723, 22.624], [4.163, 9.549, 15.855], [8.904, 9.492, 20.862], [3.656, 3.916, 22.677], [6.756, 6.37, 14.951], [5.406, 9.49, 20.862], [5.206, 6.676, 18.579], [0.348, 2.398, 17.973], [7.064, 5.796, 18.985], [0.155, 1.476, 22.629], [8.217, 2.776, 16.104], [9.809, 1.714, 16.318], [1.905, 2.77, 22.254], [3.178, 8.976, 12.659], [7.154, 9.167, 22.679], [0.152, 9.168, 22.68], [1.014, 0.675, 15.612], [3.813, 1.836, 15.618], [4.146, 3.895, 16.326], [1.904, 8.02, 22.256], [3.656, 9.165, 22.678], [0.155, 3.918, 22.682], [8.779, 5.538, 16.759], [7.155, 1.475, 22.628], [0.168, 7.611, 18.611], [3.654, 1.474, 22.623], [1.905, 4.243, 20.865], [8.905, 1.521, 20.672], [5.406, 8.019, 22.252], [8.904, 8.019, 22.252], [0.547, 3.194, 15.34], [5.535, 4.227, 14.691], [7.659, 9.526, 12.455], [4.769, 0.494, 11.735], [4.942, 0.583, 15.526], [3.921, 0.265, 18.931], [1.36, 7.488, 15.231], [2.557, 7.108, 14.379], [7.404, 10.314, 14.112], [2.037, 6.64, 11.784], [5.818, 5.71, 13.456], [8.475, 8.227, 17.74], [2.103, 1.915, 14.795], [3.072, 5.456, 11.292], [5.892, 0.61, 16.897], [3.494, 7.937, 18.752], [7.275, 5.334, 12.413], [9.531, 5.603, 15.412], [7.244, 9.795, 17.497], [4.776, 6.028, 16.697]]}, "run_times": ["melt and quench of 2 cells with the learned potential PET-MAD, 64 runs (164 atoms): 2,217 to 6,527 s each on 4 vCPUs (AMD EPYC, Intel Xeon).", "r²SCAN relaxation, 128 runs (164 atoms): 104 to 839 s each on 16 vCPUs (AMD EPYC, Intel Xeon).", "HSE06 single point, 4 runs (164 atoms): 380 to 562 s each on 16 vCPUs (AMD EPYC)."]}